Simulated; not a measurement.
{"formula": "CsSmCdSe3", "space_group": "Cmcm", "property": "refractive index and optical absorption", "method": {"name": "r²SCAN+rVV10 by independent particles, moved to HSE06's gap, without excitons, local fields, phonons or spin–orbit coupling", "program": "our DFT code"}, "notes": ["The 4f electrons of Sm are held in the core, so every transition from or to them is missing, and the real crystal can absorb light below these onsets.", "The onsets share the error of HSE06's gap. In our tests on six semiconductors with 4f electrons in the core, HSE06's gap was narrower than the measured one, mostly an edge of absorption, by 0.35 eV on average and by up to 0.6.", "The remaining notes are on the crystal's structure and ground state.", "Sm is calculated as trivalent, with its 4f electrons held in the core, so their moment and levels are left out. Its PAW file is pslibrary's, regenerated with an added f projector that was set by agreement with VASP.", "Sm's empty 4f level may really lie below the conduction band, and narrow the gap.", "The gap in r²SCAN+rVV10 is usually too narrow, unless a real 4f level lies inside it."], "values": {"refractive_index_at_long_wavelengths": 2.32, "electronic_permittivity": 5.39, "refractive_index_at_589_nm": 2.47, "refractive_index_at_589_nm_by_polarisation": {"along a": 2.51, "along b": 2.37, "along c": 2.52}, "birefringence_at_long_wavelengths": 0.118, "birefringence_at_589_nm": 0.153, "abbe_number": 11, "onset_of_direct_absorption_at_1_per_μm_eV": 3.14, "onset_above_band_gap_eV": 0.1, "onset_of_direct_absorption_at_10_per_μm_eV": 3.48, "direct_absorption_at_589_nm_per_μm": 0, "efficiency_of_an_ideal_solar_cell_0.5_μm_thick_by_direct_absorption_percent": 3.2}, "structure": {"cell": {"a": 4.306, "b": 15.795, "c": 11.225}, "sites": [["Cs", "4c", 0, 0.2572, 0.25], ["Sm", "4a", 0, 0, 0], ["Cd", "4c", 0, 0.5419, 0.25], ["Se", "4c", 0, 0.9399, 0.25], ["Se", "8f", 0, 0.3771, 0.5483]], "relaxed_in": "r²SCAN+rVV10", "starting_structure": "a measured one from the Crystallography Open Database"}, "ground_state": {"method": "r²SCAN+rVV10", "program": "our DFT code", "energy_above_hull_meV_per_atom": 0, "magnetic_order_without_4f_moments": "none"}, "notes_on_the_results": {"notes": ["Every transition is moved up by 0.47 eV, which makes the least direct gap 3.04 eV, as in HSE06. That is also its band gap.", "The transition across r²SCAN+rVV10's least direct gap, at Γ, is allowed: its Kane energy 2|p|²/m is 1.01 eV, as a mean over polarisations (3.0 along a, 0.00 along b and 0.00 along c). Another strong transition lies only 0.09 eV higher, and isn't counted.", "The polarisations' onsets lie close together: their spread, from where one reaches 1 per μm to where all do, is 0.03 eV.", "Up to 10 eV, the mean ε₂, smoothed, has peaks of 8.2 at 4.4 eV, 8.0 at 5.2 eV and 7.5 at 6.3 eV.", "Sunlight (AM1.5G) offers 1.7 mA/cm² above the band gap of 3.04 eV, of which a film 500 nm thick on a mirror, with no reflection at its front, absorbs 1.3. With only the radiative loss of a perfect absorber with that gap, a film's efficiency would be 3.2%."], "on_the_method": {"known_error": "We have no test with 4f electrons held in the core, and in our tests on 54 other crystals with direct gaps over 1.2 eV, it missed the refractive index measured below the gap by 3% on average."}}, "run_times": {"this_property": ["Our DFT code, HSE06 single point with band energies (12 atoms, 24 k-points, bands at 3 k-points): 94 s on 16 vCPUs (AMD EPYC).", "Our DFT code, r²SCAN+rVV10 single point with independent-particle optics, 2 runs (12 atoms, 81 k-points): 51 s (1 k-point for the optics, 38 empty bands) and 15 min (77 empty bands) on 4 vCPUs (Intel Xeon).", "Together these used 87 vCPU-minutes."]}}